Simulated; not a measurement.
{"subject": "A step of wet etching: the Si–H bond of Si(OH)F₂–H, attacked in water by HF, with 3 further water molecules", "context": "The molecule can be a dissolved product of etching. The etchant is met in dilute HF. Clusters and etchants are crossed systematically, so this needn't be a workable etch, and one step's rate isn't a film's etch rate.", "cluster_smiles": "O[Si:1](F)(F)[H:2]", "etchant_smiles": "[FH:3]", "numbered_atoms": "1 is the centre, 2 leaves it, and 3 or an atom like it attacks. Protons on N, O, S and halogens are free to move, so the names are of the starting forms.", "total_charge": 0, "method": {"search": "A learned potential (OrbMol-v2), with a correction for the solvent that we fitted to DFT, searched at random for the complexes, intermediates and saddles, with protons passing directly or by way of the other molecules. It kept only paths on which the named etchant breaks the named bond, though a water may bind the centre too, and which leave the cluster's other bonds whole. So an attack by another of the molecules, on another bond or on a capping group may be faster. Most of that search ran on a quicker network that we taught to copy the potential, which then refined the lowest. All structures are closed shells, so no path by way of radicals, or of the solid's own electrons and holes, was searched.", "structures_and_vibrations": "B3LYP-D4 in PySCF, in a C-PCM continuum of water with SMD's radii (but at least 2 Å for metals), then converged the lowest candidates, followed each saddle downhill to both its ends by relaxations in short steps, and gave the vibrations, by differences of its forces. Its basis is def2-SVP on H to F, and def2-TZVP on heavier atoms without the main groups' f functions, with diffuse functions on N, chalcogens and halogens. Every structure, vibration and energy here is from DFT or beyond. ", "energies": "Final energies are single points by PySCF, in the def2-TZVPD basis with density fitting, in SMD's continuum of water at 25 °C, with SMD18's radii for Br and I and at least 2 Å for each metal. Elements past Kr have def2's scalar-relativistic core potentials, and there is no other relativity, no spin–orbit coupling and no counterpoise correction. The second continuum is C-PCM, with 1.2 times the van der Waals radii (1.32 Å for H, and at least 2.4 Å for metals) and no surface tensions. The values in a vacuum are on the same structures. There most ions with two or more negative charges don't bind their last electrons, which only the basis holds in. CCSD(T) is a composite estimate of its basis limit in a vacuum, with ωB97M-V's solvation energy added: Hartree–Fock in quadruple zeta, MP2's correlation extrapolated from triple and quadruple zeta (both by PySCF), and Psi4's DLPNO-CCSD(T) less its local MP2 in triple zeta, with its normal cut-offs, but for a tight one on pairs and looser ones on triples. The bases are jun-cc-pV(n+d)Z for H, B to F and Al to Cl, cc-pwCVnZ for the d block, and aug-cc-pwCVnZ less its highest diffuse shell for the heavier p block, with core potentials from Cu on. The d block's outer cores and the heavier p block's d shells are correlated, and other cores are frozen. On 14 small reactions of ours, the local approximation was 0.014 eV (0.6% of their mean size) from canonical CCSD(T) on average, and at most 0.04 eV (3%), and bound every complex a little too weakly.", "charges_and_bond_orders": "Charges, Wiberg's bond orders (both in intrinsic atomic orbitals) and frontier levels are ωB97M-V's in SMD. Atoms are numbered by their lines in that point's own structure, and angles are in degrees.", "free_energies": "A free energy adds to each method's energy the zero-point and thermal terms of a rigid rotor and harmonic oscillator, with Grimme's free-rotor entropy for soft modes, at 1 mol/L. Each state is the lowest arrangement that was found for it, with no symmetry number or entropy of conformers, so values are for one bond. Changes of conformer and of hydrogen bonds, the moves of protons away from an intermediate's centre or within the reactants' and products' complexes, and a metal's uptake of water are all taken to be fast.", "barriers_and_rates": "The barrier is the largest rise in free energy along the path, from the separate reactants, their complex, or any intermediate that is reached before that rise's top. B3LYP-D4, with estimated thermal terms, judges which minima off the path are so reached. But where such a minimum seemed deep enough to raise the barrier, and its way in lay within about 30 kJ/mol of that top, ωB97M-V at 25 °C settles it for all methods. Every method's barrier is along the path that is lowest by ωB97M-V, which needn't be its own lowest. Rates are Eyring's, with no tunnelling or recrossing. The continuum is that of pure water at 25 °C at every temperature, which is a rough stand-in for a hot or concentrated bath, and its own entropy is counted in the energy. Bringing molecules together costs a gas's entropy here, so a barrier from the separate reactants probably grows too fast with temperature, by roughly 15 kJ/mol in 100 K, and these rates give no reliable activation energy."}, "known_errors": "These calculations missed their check against measurements, in every method. On 31 measured rates of molecules in water, ωB97M-V's barriers are 13 kJ/mol (17%) off on average, which is over a hundredfold in rate. It orders 49 of 53 clearly different pairs of molecules' rates rightly, but its differences are about as far off as the measured ones are large. Against 19 etch rates of Si, Ge and their compounds, each taken as one site's barrier, it's 27 kJ/mol (30%) off, and orders only 16 of 21 clear pairs rightly, so it doesn't predict selectivities. Its 22 activation energies are 30 kJ/mol (51%) too low on average. No molecule tested an oxidation, fluoride's attack on Si, or any bond of Si or Ge but Si–O, and nothing tested HfO₂, ZrO₂, a low-k film or any III–V compound but AlN. For Si–Si and Si–H bonds, ωB97M-V's barriers are 4 kJ/mol (5%) off on average against five etch rates of silicon, in baths with no oxidant. In our own tests, three new searches in place of the one, with an earlier and less thorough way of following them up, moved 102 barriers by 4 kJ/mol (6%) on average, 13 of them by over 10, and by at most 26. Converging and vibrating the structures again in a triple-zeta basis on every atom moved 21 smaller cases' barriers by 1.2 kJ/mol (1.4%) on average, and by at most 4. The forces leave out the grid's response. Adding it, on a finer grid, moved 34 structures' free energies by 0.3 kJ/mol on average (0.4% of a typical barrier), and by at most 3.", "separate_reactants": {"about": "The zero of every level is the cluster alone at 1 mol/L, and the etchant together with its waters at 1 mol/L, each in the continuum.", "cluster": {"centre": "Si2", "centre's_charge": 1.83, "centre's_neighbours": [{"atoms": "Si2–H6", "group": "H, which leaves", "length_ang": 1.456, "bond_order": 0.87, "charge": -0.19}, {"atoms": "Si2–O1", "group": "OH", "length_ang": 1.611, "bond_order": 0.82, "charge": -0.91, "hydrogen_bonds_accepted": 0, "angle_from_the_leaving_atom": 110}, {"atoms": "Si2–F3", "group": "F", "length_ang": 1.605, "bond_order": 0.63, "charge": -0.58, "hydrogen_bonds_accepted": 0, "angle_from_the_leaving_atom": 110}, {"atoms": "Si2–F4", "group": "F", "length_ang": 1.605, "bond_order": 0.63, "charge": -0.58, "hydrogen_bonds_accepted": 0, "angle_from_the_leaving_atom": 110}], "highest_filled_eV": -12.72, "lowest_empty_eV": 0.904}, "etchant_with_its_waters": {"molecules": "HF + 3 H₂O", "highest_filled_eV": -11.694}}, "mechanism": "associative: the centre takes a new group, and the bond breaks afterwards", "lowest_path_found": [{"point": "the reactants' complex", "molecules": "SiH₂OF₂ + HF + 3 H₂O", "free_energy_at_25_C_kJ_per_mol": {"ωB97M-V": 21.2, "PBE0-D3(BJ)": 15.2, "r²SCAN-D4": 15.7, "LC-ωPBE-D3(BJ)": 19.9, "CCSD(T)": 22.8, "ωB97M-V in C-PCM": 19.5}, "energy_without_thermal_terms_by_ωB97M-V_kJ_per_mol": -24.7, "centre": "Si2", "centre's_charge": 1.81, "centre's_neighbours": [{"atoms": "Si2–H5", "group": "H, which leaves", "length_ang": 1.458, "bond_order": 0.87, "charge": -0.2}, {"atoms": "Si2–O1", "group": "OH", "length_ang": 1.602, "bond_order": 0.84, "charge": -0.92, "hydrogen_bonds_accepted": 1, "angle_from_the_leaving_atom": 112}, {"atoms": "Si2–F3", "group": "F", "length_ang": 1.608, "bond_order": 0.63, "charge": -0.59, "hydrogen_bonds_accepted": 0, "angle_from_the_leaving_atom": 109}, {"atoms": "Si2–F4", "group": "F", "length_ang": 1.609, "bond_order": 0.63, "charge": -0.59, "hydrogen_bonds_accepted": 0, "angle_from_the_leaving_atom": 109}]}, {"point": "saddle 1", "what": "Between the two ends of its descents, Si2–F6 forms and H11 moves from F6 to O9.", "unstable_mode_per_cm": "210i", "that_mode_mostly_changes": ["Si2–F6", "O9–H11", "F6–H11"], "free_energy_at_25_C_kJ_per_mol": {"ωB97M-V": 29.5, "PBE0-D3(BJ)": 31.5, "r²SCAN-D4": 24.8, "LC-ωPBE-D3(BJ)": 33.1, "CCSD(T)": 36.8, "ωB97M-V in C-PCM": 36.3}, "energy_without_thermal_terms_by_ωB97M-V_kJ_per_mol": -19.5, "centre": "Si2", "centre's_charge": 1.77, "centre's_neighbours": [{"atoms": "Si2–H5", "group": "H, which leaves", "length_ang": 1.456, "bond_order": 0.85, "charge": -0.21}, {"atoms": "Si2–O1", "group": "OH", "length_ang": 1.616, "bond_order": 0.81, "charge": -0.92, "hydrogen_bonds_accepted": 0, "angle_from_the_leaving_atom": 123}, {"atoms": "Si2–F3", "group": "F", "length_ang": 1.636, "bond_order": 0.58, "charge": -0.62, "hydrogen_bonds_accepted": 0, "angle_from_the_leaving_atom": 101}, {"atoms": "Si2–F4", "group": "F", "length_ang": 1.622, "bond_order": 0.6, "charge": -0.58, "hydrogen_bonds_accepted": 1, "angle_from_the_leaving_atom": 115}, {"atoms": "Si2–F6", "group": "F", "length_ang": 2.316, "bond_order": 0.17, "charge": -0.6, "hydrogen_bonds_accepted": 1, "angle_from_the_leaving_atom": 74}], "other_changing_bonds": [{"atoms": "F6–H11", "length_ang": 1.149, "bond_order": 0.4}, {"atoms": "O9–H11", "length_ang": 1.2, "bond_order": 0.42}]}, {"point": "intermediate 1", "what": "an adduct", "molecules": "SiH₂OF₃⁻ + H₃O⁺ + 2 H₂O", "free_energy_at_25_C_kJ_per_mol": {"ωB97M-V": 13.6, "PBE0-D3(BJ)": 14.7, "r²SCAN-D4": 7.8, "LC-ωPBE-D3(BJ)": 16.1, "CCSD(T)": 20.8, "ωB97M-V in C-PCM": 25.4}, "energy_without_thermal_terms_by_ωB97M-V_kJ_per_mol": -52.0, "centre": "Si2", "centre's_charge": 1.76, "centre's_neighbours": [{"atoms": "Si2–H5", "group": "H, which leaves", "length_ang": 1.473, "bond_order": 0.83, "charge": -0.24}, {"atoms": "Si2–O1", "group": "OH", "length_ang": 1.691, "bond_order": 0.67, "charge": -0.86, "hydrogen_bonds_accepted": 1, "angle_from_the_leaving_atom": 126}, {"atoms": "Si2–F3", "group": "F", "length_ang": 1.729, "bond_order": 0.47, "charge": -0.63, "hydrogen_bonds_accepted": 1, "angle_from_the_leaving_atom": 89}, {"atoms": "Si2–F4", "group": "F", "length_ang": 1.656, "bond_order": 0.57, "charge": -0.59, "hydrogen_bonds_accepted": 1, "angle_from_the_leaving_atom": 120}, {"atoms": "Si2–F6", "group": "F", "length_ang": 1.708, "bond_order": 0.5, "charge": -0.66, "hydrogen_bonds_accepted": 0, "angle_from_the_leaving_atom": 91}]}, {"point": "saddle 2", "what": "Between the two ends of its descents, Si2–H5 breaks, H12 moves from O8 to O7 and H13 moves from O7 to H5.", "unstable_mode_per_cm": "647i", "that_mode_mostly_changes": ["O7–H13", "H5–H13"], "free_energy_at_25_C_kJ_per_mol": {"ωB97M-V": 63.7, "PBE0-D3(BJ)": 57.2, "r²SCAN-D4": 42.4, "LC-ωPBE-D3(BJ)": 66.0, "CCSD(T)": 69.3, "ωB97M-V in C-PCM": 68.3}, "energy_without_thermal_terms_by_ωB97M-V_kJ_per_mol": 17.7, "centre": "Si2", "centre's_charge": 1.97, "centre's_neighbours": [{"atoms": "Si2–H5", "group": "H₂, which leaves", "length_ang": 1.717, "bond_order": 0.33, "charge": -0.25}, {"atoms": "Si2–O1", "group": "OH", "length_ang": 1.626, "bond_order": 0.79, "charge": -0.93, "hydrogen_bonds_accepted": 0, "angle_from_the_leaving_atom": 88}, {"atoms": "Si2–F3", "group": "F", "length_ang": 1.65, "bond_order": 0.57, "charge": -0.62, "hydrogen_bonds_accepted": 0, "angle_from_the_leaving_atom": 175}, {"atoms": "Si2–F4", "group": "F", "length_ang": 1.623, "bond_order": 0.6, "charge": -0.6, "hydrogen_bonds_accepted": 0, "angle_from_the_leaving_atom": 87}, {"atoms": "Si2–F6", "group": "F", "length_ang": 1.625, "bond_order": 0.59, "charge": -0.59, "hydrogen_bonds_accepted": 0, "angle_from_the_leaving_atom": 81}], "other_changing_bonds": [{"atoms": "H5–H13", "length_ang": 0.939, "bond_order": 0.47}, {"atoms": "O7–H13", "length_ang": 1.315, "bond_order": 0.34}], "other_imaginary_modes_counted_as_real_per_cm": ["21i"]}, {"point": "the products' complex", "molecules": "SiH₂O₂F₃⁻ + H₃O⁺ + H₂ + H₂O", "free_energy_at_25_C_kJ_per_mol": {"ωB97M-V": -66.4, "PBE0-D3(BJ)": -57.5, "r²SCAN-D4": -77.3, "LC-ωPBE-D3(BJ)": -63.3, "CCSD(T)": -60.2, "ωB97M-V in C-PCM": -59.4}, "energy_without_thermal_terms_by_ωB97M-V_kJ_per_mol": -107.2, "centre": "Si2", "centre's_charge": 2.01, "centre's_neighbours": [{"atoms": "Si2–H5", "group": "H₂, which leaves", "length_ang": 4.113, "bond_order": 0, "charge": 0.01}, {"atoms": "Si2–O1", "group": "OH", "length_ang": 1.677, "bond_order": 0.68, "charge": -0.89, "hydrogen_bonds_accepted": 1}, {"atoms": "Si2–F3", "group": "F", "length_ang": 1.703, "bond_order": 0.51, "charge": -0.65, "hydrogen_bonds_accepted": 0}, {"atoms": "Si2–F4", "group": "F", "length_ang": 1.685, "bond_order": 0.51, "charge": -0.65, "hydrogen_bonds_accepted": 0}, {"atoms": "Si2–F6", "group": "F", "length_ang": 1.638, "bond_order": 0.6, "charge": -0.6, "hydrogen_bonds_accepted": 0}, {"atoms": "Si2–O9", "group": "OH", "length_ang": 1.695, "bond_order": 0.64, "charge": -0.86, "hydrogen_bonds_accepted": 1}]}], "barrier": {"at_25_C_kJ_per_mol": {"ωB97M-V": 63.7, "PBE0-D3(BJ)": 57.2, "r²SCAN-D4": 42.4, "LC-ωPBE-D3(BJ)": 66.0, "CCSD(T)": 69.3, "ωB97M-V in C-PCM": 68.3}, "range_over_the_methods_kJ_per_mol": 26.9, "that_range_as_percent_of_ωB97M-V's_barrier": 42, "by_ωB97M-V_it_runs": "from the separate reactants to saddle 2", "its_parts_by_ωB97M-V_kJ_per_mol": {"energy_in_a_vacuum": 76.9, "the_continuum": -59.2, "zero_point_energy": 1.3, "thermal_enthalpy": 0.5, "minus_T_times_entropy": 44.2}, "the_same_rise_by_the_structures'_B3LYP-D4_kJ_per_mol": 72.0}, "rates": [{"celsius": 25, "barrier_by_ωB97M-V_kJ_per_mol": 63.7, "log10_of_the_rate_per_second_with_1_mol_per_L_of_etchant": {"ωB97M-V": 1.6, "PBE0-D3(BJ)": 2.8, "r²SCAN-D4": 5.4, "LC-ωPBE-D3(BJ)": 1.2, "CCSD(T)": 0.6, "ωB97M-V in C-PCM": 0.8}, "log10_of_the_dilute_rate_constant_from_the_separate_reactants_by_ωB97M-V_L_per_mol_s": 1.6}, {"celsius": 80, "barrier_by_ωB97M-V_kJ_per_mol": 72.4, "log10_of_the_rate_per_second_with_1_mol_per_L_of_etchant": {"ωB97M-V": 2.2, "PBE0-D3(BJ)": 3.1, "r²SCAN-D4": 5.3, "LC-ωPBE-D3(BJ)": 1.8, "CCSD(T)": 1.3, "ωB97M-V in C-PCM": 1.5}}], "another_path": {"mechanism": "associative: the centre takes a new group, and the bond breaks afterwards", "points": ["the reactants' complex", {"point": "saddle 3", "what": "Between the two ends of its descents, Si2–F6 forms, H11 moves from F6 to O7 and H12 moves from O7 to O1.", "unstable_mode_per_cm": "252i", "that_mode_mostly_changes": ["F6–H11", "O7–H11", "Si2–F6"], "free_energy_at_25_C_kJ_per_mol": {"ωB97M-V": 46.2, "PBE0-D3(BJ)": 49.0, "r²SCAN-D4": 41.1, "LC-ωPBE-D3(BJ)": 49.8, "CCSD(T)": 54.0, "ωB97M-V in C-PCM": 51.6}, "energy_without_thermal_terms_by_ωB97M-V_kJ_per_mol": -2.5, "centre": "Si2", "centre's_charge": 1.76, "centre's_neighbours": [{"atoms": "Si2–H5", "group": "H, which leaves", "length_ang": 1.458, "bond_order": 0.84, "charge": -0.22}, {"atoms": "Si2–O1", "group": "OH", "length_ang": 1.63, "bond_order": 0.79, "charge": -0.92, "hydrogen_bonds_accepted": 1, "angle_from_the_leaving_atom": 123}, {"atoms": "Si2–F3", "group": "F", "length_ang": 1.667, "bond_order": 0.54, "charge": -0.61, "hydrogen_bonds_accepted": 1, "angle_from_the_leaving_atom": 98}, {"atoms": "Si2–F4", "group": "F", "length_ang": 1.619, "bond_order": 0.61, "charge": -0.59, "hydrogen_bonds_accepted": 0, "angle_from_the_leaving_atom": 116}, {"atoms": "Si2–F6", "group": "F", "length_ang": 2.119, "bond_order": 0.23, "charge": -0.56, "hydrogen_bonds_accepted": 1, "angle_from_the_leaving_atom": 79}], "other_changing_bonds": [{"atoms": "F6–H11", "length_ang": 1.151, "bond_order": 0.4}, {"atoms": "O7–H11", "length_ang": 1.2, "bond_order": 0.42}]}, {"point": "intermediate 2", "what": "an adduct", "molecules": "SiH₃OF₃ + 3 H₂O", "free_energy_at_25_C_kJ_per_mol": {"ωB97M-V": 9.4, "PBE0-D3(BJ)": 10.7, "r²SCAN-D4": 5.0, "LC-ωPBE-D3(BJ)": 10.2, "CCSD(T)": 12.5, "ωB97M-V in C-PCM": 13.5}, "energy_without_thermal_terms_by_ωB97M-V_kJ_per_mol": -46.3, "centre": "Si2", "centre's_charge": 1.8, "centre's_neighbours": [{"atoms": "Si2–H5", "group": "H, which leaves", "length_ang": 1.472, "bond_order": 0.83, "charge": -0.25}, {"atoms": "Si2–O1", "group": "OH₂", "length_ang": 1.726, "bond_order": 0.57, "charge": -0.73, "hydrogen_bonds_accepted": 0, "angle_from_the_leaving_atom": 124}, {"atoms": "Si2–F3", "group": "F", "length_ang": 1.697, "bond_order": 0.5, "charge": -0.66, "hydrogen_bonds_accepted": 0, "angle_from_the_leaving_atom": 92}, {"atoms": "Si2–F4", "group": "F", "length_ang": 1.697, "bond_order": 0.5, "charge": -0.66, "hydrogen_bonds_accepted": 0, "angle_from_the_leaving_atom": 92}, {"atoms": "Si2–F6", "group": "F", "length_ang": 1.639, "bond_order": 0.6, "charge": -0.6, "hydrogen_bonds_accepted": 0, "angle_from_the_leaving_atom": 120}]}, {"point": "saddle 4", "what": "Between the two ends of its descents, Si2–H5 breaks, H13 moves from O1 to O7, H16 moves from O9 to H5 and H17 moves from O7 to O9.", "unstable_mode_per_cm": "617i", "that_mode_mostly_changes": ["O9–H16", "H5–H16"], "free_energy_at_25_C_kJ_per_mol": {"ωB97M-V": 70.0, "PBE0-D3(BJ)": 64.7, "r²SCAN-D4": 49.6, "LC-ωPBE-D3(BJ)": 72.2, "CCSD(T)": 75.7, "ωB97M-V in C-PCM": 74.4}, "energy_without_thermal_terms_by_ωB97M-V_kJ_per_mol": 21.1, "centre": "Si2", "centre's_charge": 1.97, "centre's_neighbours": [{"atoms": "Si2–H5", "group": "H₂, which leaves", "length_ang": 1.7, "bond_order": 0.33, "charge": -0.23}, {"atoms": "Si2–O1", "group": "OH", "length_ang": 1.633, "bond_order": 0.76, "charge": -0.91, "hydrogen_bonds_accepted": 1, "angle_from_the_leaving_atom": 87}, {"atoms": "Si2–F3", "group": "F", "length_ang": 1.652, "bond_order": 0.57, "charge": -0.62, "hydrogen_bonds_accepted": 0, "angle_from_the_leaving_atom": 174}, {"atoms": "Si2–F4", "group": "F", "length_ang": 1.624, "bond_order": 0.6, "charge": -0.59, "hydrogen_bonds_accepted": 0, "angle_from_the_leaving_atom": 80}, {"atoms": "Si2–F6", "group": "F", "length_ang": 1.622, "bond_order": 0.6, "charge": -0.59, "hydrogen_bonds_accepted": 0, "angle_from_the_leaving_atom": 86}], "other_changing_bonds": [{"atoms": "H5–H16", "length_ang": 0.928, "bond_order": 0.48}, {"atoms": "O9–H16", "length_ang": 1.332, "bond_order": 0.32}]}, "the products' complex"], "barrier_at_25_C_kJ_per_mol": {"ωB97M-V": 70.0, "PBE0-D3(BJ)": 64.7, "r²SCAN-D4": 49.6, "LC-ωPBE-D3(BJ)": 72.2, "CCSD(T)": 75.7, "ωB97M-V in C-PCM": 74.4}}, "other_minima": [{"point": "intermediate 3", "what": "an adduct", "molecules": "SiH₅O₂F₃ + 2 H₂O", "free_energy_at_25_C_kJ_per_mol": {"ωB97M-V": 13.9, "PBE0-D3(BJ)": 22.9, "r²SCAN-D4": 15.1, "LC-ωPBE-D3(BJ)": 17.6, "CCSD(T)": 21.2, "ωB97M-V in C-PCM": 20.0}, "energy_without_thermal_terms_by_ωB97M-V_kJ_per_mol": -52.3, "centre": "Si2", "centre's_charge": 1.74, "centre's_neighbours": [{"atoms": "Si2–H5", "group": "H, which leaves", "length_ang": 1.48, "bond_order": 0.79, "charge": -0.29}, {"atoms": "Si2–O1", "group": "OH₂", "length_ang": 1.945, "bond_order": 0.38, "charge": -0.7, "hydrogen_bonds_accepted": 0, "angle_from_the_leaving_atom": 86}, {"atoms": "Si2–F3", "group": "F", "length_ang": 1.676, "bond_order": 0.53, "charge": -0.64, "hydrogen_bonds_accepted": 0, "angle_from_the_leaving_atom": 166}, {"atoms": "Si2–F4", "group": "F", "length_ang": 1.679, "bond_order": 0.53, "charge": -0.64, "hydrogen_bonds_accepted": 0, "angle_from_the_leaving_atom": 96}, {"atoms": "Si2–F6", "group": "F", "length_ang": 1.677, "bond_order": 0.53, "charge": -0.64, "hydrogen_bonds_accepted": 0, "angle_from_the_leaving_atom": 97}, {"atoms": "Si2–O9", "group": "OH₂", "length_ang": 1.978, "bond_order": 0.35, "charge": -0.69, "hydrogen_bonds_accepted": 0, "angle_from_the_leaving_atom": 86}]}], "net_reaction": {"about": "That bond's reaction with the neutral reagent, between separate molecules in the continuum with no explicit water, each at 1 mol/L but for water, which is pure. Against eight measured equilibria, ωB97M-V's net reactions are 28 kJ/mol (109%) too favourable for the four in which HF replaces a borate's OH, and 6 (47%) off on average for the rest. Against the NBS tables (Wagman et al., J. Phys. Chem. Ref. Data 11, Suppl. 2, 1982), ωB97M-V in SMD hydrates a lone HF 14 kJ/mol (43%) too weakly, and a water 4 kJ/mol (16%) too strongly, which by itself makes the side with HF too high.", "smiles": "F + O[SiH](F)F >> O[Si](F)(F)F + [H][H]", "free_energy_at_25_C_kJ_per_mol": {"ωB97M-V": -105.9, "PBE0-D3(BJ)": -98.9, "r²SCAN-D4": -116.6, "LC-ωPBE-D3(BJ)": -100.0, "CCSD(T)": -108.5, "ωB97M-V in C-PCM": -110.9}, "energy_without_thermal_terms_by_ωB97M-V_kJ_per_mol": -101.8}, "other_saddles_or_held_points": {"about": "These are the structures' own B3LYP-D4 energies, with no thermal terms, above the reactants' complex. None is on the paths above.", "list": [{"between": ["intermediate 3", "intermediate 1"], "is_a_saddle": true, "energy_kJ_per_mol": 22.7, "changing_bonds_ang": ["O–H 1.06", "Si–O 3.08", "O–H 1.44"]}, {"between": ["the reactants' complex", "an adduct"], "is_a_saddle": true, "energy_kJ_per_mol": 52.5, "changing_bonds_ang": ["Si–F 2.17", "Si–O 2.03", "F–H 1.11", "O–H 1.24"]}, {"between": ["the products' complex", "a side reaction's product"], "is_a_saddle": true, "energy_kJ_per_mol": 72.4, "changing_bonds_ang": ["O–Si 1.97", "Si–H 1.64", "H–H 0.98", "O–H 1.24"]}, {"between": ["the products' complex", "an adduct"], "is_a_saddle": true, "energy_kJ_per_mol": 73.7, "changing_bonds_ang": ["Si–H 1.66", "H–H 0.97", "O–H 1.27"]}, {"between": ["the products' complex", "intermediate 3"], "is_a_saddle": true, "energy_kJ_per_mol": 74.5, "changing_bonds_ang": ["Si–H 1.68", "H–H 0.93", "O–H 1.32"]}]}, "starts_in_the_search": 8553, "series": ["Si–H, with OH or F on the centre, in which what changes is the number of F groups on the centre", "Si(OH)F₂–H with each etchant"], "structures_ang": {"the separate cluster": ["O -0.076 -0.107 1.267", "Si -0.132 0.186 -0.316", "F -0.520 -1.137 -1.138", "F 1.315 0.588 -0.883", "H 0.504 -0.777 1.667", "H -1.091 1.247 -0.597"], "the reactants' complex": ["O -0.918 -0.553 0.772", "Si -2.028 -0.927 1.864", "F -2.197 -2.521 2.000", "F -1.578 -0.469 3.339", "H -3.320 -0.328 1.548", "F 2.861 0.183 -1.001", "O 1.523 -1.346 0.791", "O 1.415 1.800 -2.024", "O -1.089 1.329 -1.265", "H 2.240 0.891 -1.433", "H -1.618 0.948 -1.983", "H 0.049 -0.888 0.782", "H 0.465 1.638 -1.746", "H -1.078 0.643 -0.560", "H 1.632 2.698 -1.727", "H 1.605 -2.272 0.512", "H 2.036 -0.826 0.131"], "saddle 1": ["O 1.438 0.852 0.835", "Si 2.157 -0.380 0.073", "F 3.544 0.358 -0.382", "F 1.555 -0.686 -1.402", "H 2.679 -1.548 0.768", "F 0.302 -1.633 0.665", "O -1.126 1.270 1.765", "O -1.059 0.170 -2.399", "O -1.744 -0.680 0.020", "H 0.518 0.854 1.186", "H -0.715 -1.210 0.336", "H -1.345 2.209 1.657", "H -1.323 1.066 2.694", "H -0.121 -0.089 -2.365", "H -1.431 -0.329 -3.144", "H -1.739 0.121 0.605", "H -1.590 -0.346 -0.913"], "intermediate 1": ["O -1.382 0.783 0.791", "Si -0.048 1.821 0.824", "F 0.161 1.545 -0.871", "F 1.392 1.051 1.101", "H -0.077 3.271 0.569", "F -0.238 2.087 2.501", "O 1.358 -1.815 0.889", "O -0.930 -1.552 -0.261", "O -0.391 -0.531 -2.540", "H -1.834 0.702 1.646", "H -0.726 -1.281 -1.233", "H 2.059 -2.192 0.333", "H 1.594 -0.874 1.000", "H -0.020 -1.760 0.168", "H -1.211 -0.675 0.174", "H 0.396 -0.882 -2.985", "H -0.101 0.303 -2.107"], "saddle 2": ["O -0.801 0.258 -1.792", "Si -1.434 -1.155 -1.295", "F -2.698 -1.138 -2.356", "F -2.384 -1.242 0.017", "H -0.093 -1.317 -0.235", "F -0.872 -2.588 -1.817", "O -0.013 -0.852 1.967", "O 0.792 1.642 1.884", "O 1.476 1.352 -0.773", "H 0.034 0.601 -1.387", "H 0.726 -1.381 2.313", "H 0.290 0.114 2.003", "H -0.103 -1.127 0.684", "H 1.049 1.671 0.932", "H 0.060 2.272 1.973", "H 2.243 0.759 -0.826", "H 1.727 2.133 -1.293"], "the products' complex": ["O 0.793 -0.870 -1.345", "Si -0.870 -0.659 -1.377", "F -0.745 0.659 -2.448", "F -1.038 -1.957 -0.316", "H 1.172 2.707 -0.186", "F -1.788 -1.445 -2.482", "O -0.504 0.209 2.092", "O 1.660 -0.724 1.273", "O -1.605 0.329 -0.212", "H 1.283 -0.249 -1.904", "H 1.017 1.995 0.030", "H 0.451 -0.185 1.823", "H -0.950 -0.434 2.673", "H 1.480 -0.812 0.302", "H 2.390 -0.087 1.349", "H -1.708 1.255 -0.481", "H -1.037 0.267 1.210"], "saddle 3": ["O -0.170 -0.600 0.140", "Si 0.184 -0.296 -1.422", "F -0.124 1.340 -1.494", "F 1.764 -0.182 -1.755", "H -0.680 -0.707 -2.522", "F 0.603 -2.373 -1.496", "O 0.395 -3.175 0.691", "O -0.812 1.312 1.852", "O 0.110 3.428 0.364", "H -0.438 0.150 0.752", "H 0.516 -2.872 -0.463", "H 0.059 -2.305 1.011", "H -0.330 -3.814 0.803", "H -0.508 2.150 1.424", "H -1.770 1.416 1.962", "H 0.178 2.838 -0.409", "H 1.023 3.690 0.561"], "intermediate 2": ["O -0.052 0.522 -0.734", "Si -0.098 1.573 -2.102", "F -1.386 2.375 -1.343", "F 1.200 0.678 -2.730", "H -0.904 1.333 -3.310", "F 0.837 2.915 -1.999", "O 0.252 -1.530 2.345", "O -1.373 0.506 1.417", "O 1.534 -1.332 -0.098", "H 0.636 -0.240 -0.584", "H 1.148 -1.536 0.789", "H -0.166 -2.378 2.571", "H 0.792 -1.304 3.120", "H -2.293 0.212 1.323", "H -0.897 -0.240 1.855", "H 1.439 -2.145 -0.619", "H -0.669 0.591 0.098"], "saddle 4": ["O -0.632 -0.323 0.107", "Si -0.418 0.692 1.369", "F -1.881 1.457 1.304", "F -0.623 0.192 2.900", "H 1.074 -0.080 1.626", "F 0.440 2.058 1.195", "O 1.299 -0.925 -1.783", "O -2.911 -0.416 -1.271", "O 2.810 -0.041 0.183", "H -1.513 -0.303 -0.367", "H 3.073 0.879 0.005", "H 1.369 -1.880 -1.939", "H 0.528 -0.814 -1.180", "H -3.065 0.385 -1.798", "H -3.698 -0.492 -0.708", "H 1.771 -0.009 1.017", "H 2.379 -0.381 -0.661"], "intermediate 3": ["O 0.176 0.564 -1.601", "Si 1.719 0.236 -0.464", "F 2.126 -0.909 -1.618", "F 3.017 -0.173 0.521", "H 1.039 1.093 0.533", "F 2.535 1.468 -1.257", "O -1.434 -0.576 1.800", "O -2.096 0.954 -0.405", "O 0.704 -1.256 0.345", "H -0.717 0.736 -1.148", "H -0.096 -1.026 0.899", "H -1.217 -0.120 2.629", "H -2.023 -1.306 2.054", "H 0.026 -0.067 -2.325", "H -1.976 0.483 0.451", "H 0.454 -1.988 -0.244", "H -2.237 1.885 -0.171"]}, "run_times": ["search by a learned potential (OrbMol-v2) plus a model of solvation, 3 runs (11 to 17 atoms): 125 to 1,210 s each on 16 vCPUs (AMD EPYC).", "convergence of saddles, with the descents to their ends, by B3LYP-D4 in C-PCM water, in PySCF, 9 runs (17 atoms): 220 to 811 s each on 4 vCPUs (AMD EPYC).", "relaxation of the lowest candidates by B3LYP-D4 in C-PCM water, in PySCF, 15 runs (2 to 17 atoms): 12 to 459 s each on 4 vCPUs (AMD EPYC, Intel Xeon).", "vibrations by B3LYP-D4 in C-PCM water, in PySCF, 9 runs (17 atoms): 140 to 183 s each on 16 vCPUs (AMD EPYC, Intel Xeon).", "def2-TZVPD single points in PySCF, in four functionals in SMD water, and in ωB97M-V also in C-PCM and a vacuum, 20 runs (2 to 17 atoms): 5 to 310 s each on 4 vCPUs (AMD EPYC, Intel Xeon).", "search by a learned potential (OrbMol-v2) plus a model of solvation, 4 runs (2 to 6 atoms): 11 to 119 s each on 4 vCPUs (AMD EPYC).", "vibrations by B3LYP-D4 in C-PCM water, in PySCF, 6 runs (2 to 11 atoms): 4 to 113 s each on 4 vCPUs (AMD EPYC, Intel Xeon)."]}